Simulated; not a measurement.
{"formula": "Sr2PdCu3Ge4", "space_group": "P-4m2", "property": "relaxed structure and formation energy", "method": {"name": "r²SCAN", "program": "dft", "known_error": "On alloys and other crystals with few anions or none in our tests, it missed measured formation enthalpies by 0.05 eV per atom and volumes by 1.5% on average. Its competing phases and elements may have used any of our builds. Put on one zero, their energies agreed within 0.13 meV per atom in nine of ten, but about one magnetic run in fifty ended in another state."}, "notes": ["A learned potential took the relaxation's first steps, and DFT finished it. No distortion of lower symmetry was looked for, except any that an order of spins or orbitals brings, so the crystal may be unstable against one.", "The hull is built from a list of measured and predicted phases of these elements, in the same method. Most of those were relaxed by a learned potential and then loosely by DFT, which in a few left the potential's cell as it was.", "In our tests the cohesive energies of 22 transition metals missed by 0.4 eV per atom on average, and a compound carries its elements' errors in proportion.", "The states at the Fermi level are averaged over about 0.1 eV.", "A label such as Cu1 counts that element's sites, in the structure's order.", "The formation energy is relative to fcc Sr (ferromagnetic in r²SCAN, unlike the real metal; the moments lower that metal by about 8 meV per Sr atom), fcc Pd (ferromagnetic in r²SCAN, unlike the real metal; the moments lower that metal by about 10 meV per Pd atom), fcc Cu and diamond Ge.", "Our list of phases has no other structure of this formula, so none was compared."], "values": {"formation_energy_eV_per_atom": -0.44, "energy_above_hull_meV_per_atom": 45, "cohesive_energy_eV_per_atom": 3.93, "band_gap_eV": 0.0, "states_at_fermi_level_per_eV_per_atom": 0.44, "unenhanced_sommerfeld_coefficient_mJ_per_K2_per_mol_of_atoms": 1.04, "density_g_per_cm3": 6.75, "volume_Å3_per_atom": 18.77, "magnetic_order": "none", "dimensions_of_bonding": 3, "is_polar": false, "nearest_neighbours_Å": {"Cu–Ge": 2.5, "Pd–Ge": 2.51, "Sr–Cu": 3.29}, "neighbours": {"Sr": "6 Cu (4 at 3.29 and 2 at 3.33 Å), 8 Ge (4 at 3.29 and 4 at 3.32 Å) and 2 Pd at 3.33 Å [1 more Ge at 3.83 Å]", "Pd": "4 Ge at 2.51 Å, 4 Cu at 3.04 Å and 4 Sr at 3.33 Å", "Cu1": "4 Ge at 2.51 Å, 4 Pd at 3.04 Å and 4 Sr at 3.33 Å", "Cu2": "5 Ge (1 at 2.50 and 4 at 2.51 Å) and 4 Sr at 3.29 Å", "Ge1 and Ge2": "4 Cu at 2.51 Å, 4 Ge at 3.04 Å and 4 Sr at 3.32 Å", "Ge3": "3 Cu (1 at 2.50 and 2 at 2.51 Å), 2 Pd at 2.51 Å and 4 Sr at 3.29 Å [1 more Sr at 3.83 Å]"}, "shortest_distances_of_other_pairs_Å": {"Cu–Cu": 3.98}, "lowest_mixture_of_other_formulas": [{"formula": "SrCu2Ge2", "space_group": "I4/mmm", "share_of_atoms": 0.75, "formation_energy_eV_per_atom": -0.403, "structure_is_from": "the Materials Project"}, {"formula": "SrPd2Ge2", "space_group": "I4/mmm", "share_of_atoms": 0.25, "formation_energy_eV_per_atom": -0.731, "structure_is_from": "the Materials Project"}], "energy_above_that_mixture_meV_per_atom": 45}, "structure": {"cell": {"a": 4.302, "c": 10.141}, "sites": [["Sr", "2g", 0, 0.5, 0.2507], ["Pd", "1a", 0, 0, 0], ["Cu", "1b", 0.5, 0.5, 0], ["Cu", "2g", 0, 0.5, 0.6268], ["Ge", "1c", 0.5, 0.5, 0.5], ["Ge", "1d", 0, 0, 0.5], ["Ge", "2g", 0, 0.5, 0.8731]], "relaxed_in": "r²SCAN", "before_relaxation": {"source": "a calculated one from the Alexandria database", "space_group": "P-4m2", "cell": {"a": 4.348, "c": 10.217}, "sites": [["Sr", "2g", 0, 0.5, 0.2493], ["Pd", "1a", 0, 0, 0], ["Cu", "1b", 0.5, 0.5, 0], ["Cu", "2g", 0, 0.5, 0.6273], ["Ge", "1c", 0.5, 0.5, 0.5], ["Ge", "1d", 0, 0, 0.5], ["Ge", "2g", 0, 0.5, 0.8726]]}}, "notes_on_the_results": {"notes": ["No lower state came from starting with parallel spins."]}, "run_times": {"relaxation_and_ground_state": ["The learned potential PET-MAD, first guess at the structure, which DFT may not use (10 atoms): 12 s on 4 vCPUs (AMD EPYC).", "r²SCAN single point, 5 runs (10 atoms): from 15 s (192 k-points, light settings) to 36 s (486 k-points) on 4 vCPUs (AMD EPYC), summing to 1.9 min.", "r²SCAN relaxation (10 atoms, 196 k-points, 5 steps): 31 s on 4 vCPUs (AMD EPYC).", "r²SCAN relaxation (10 atoms, 486 k-points, 4 steps): 19 s on 16 vCPUs (AMD EPYC).", "r²SCAN single point with band energies (10 atoms, 256 k-points, bands at 126 k-points): 14 s on 16 vCPUs (AMD EPYC).", "Together these used 19 vCPU-minutes."]}}